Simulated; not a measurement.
{"material": "amorphous As₄₃Sb₉Se₄₈", "family": "chalcogenide glasses", "design": {"Ge": 0, "As": 43, "Sb": 9, "Si": 0, "Ga": 0, "chalcogens": {"Se": 100}}, "nominal_atomic_percent": {"As": 43, "Sb": 9, "Se": 48.0}, "method": "One small cell of this glass, which a learned potential quenched from the melt. r²SCAN-D3 in the DFT code relaxed the atoms without spin, in a cell whose volume the potential had set, and HSE06 was run on the result. A gap lies between a cell's highest filled and lowest empty levels at Γ. The gap without tail states leaves about four orbitals per hundred atoms out of each band. The formation energy is from the elements' crystals, with no correction. The quench is many orders of magnitude faster than any real melt's, and the glass has no hydrogen or pores, so a deposited film may be denser or lighter. This composition may crystallise or unmix when it is really melted. In tests r²SCAN-D3 lowered the potential's resting cells by 20 to 75 meV/atom, so the potential's structures are approximate. No glass with Sb and without Ge was compared with measurements. In such selenides this potential has given Sb four Se at 2.72 Å, where measured Ge–Ga–Sb–Se glasses have three at 2.58 Å, so this network may be its artefact.", "check_against_measurements": "None of these values has been checked against measurements.", "atoms_in_the_cell": {"As": 35, "Sb": 7, "Se": 39}, "shows_crystalline_order": false, "formation_energy_ev_per_atom": -0.025, "r2scan_gap_ev": 1.085, "r2scan_gap_without_tail_states_ev": 1.648, "hse06_gap_ev": 1.502, "hse06_gap_without_tail_states_ev": 2.105, "relaxation": {"converged": true, "steps": 10, "energy_change_ev": -1.24, "largest_force_left_ev_per_angstrom": 0.041}, "structure_from_the_learned_potential": {"cubic_cell_side_angstrom": 13.462, "positions_angstrom": {"As": [[6.573, 7.887, 1.054], [3.06, 8.888, 10.96], [2.664, 3.959, 10.311], [12.667, 1.129, 6.476], [13.121, 3.324, 11.403], [0.267, 11.987, 12.812], [2.404, 1.999, 8.69], [10.945, 2.45, 12.157], [0.776, 0.559, 9.918], [1.424, 11.733, 9.057], [6.832, 7.576, 6.629], [3.439, 7.259, 3.09], [9.506, 5.597, 11.365], [5.89, 6.861, 3.236], [12.961, 5.366, 12.839], [9.957, 8.043, 5.446], [7.76, 5.709, 0.904], [9.486, 3.363, 10.345], [2.942, 10.348, 4.181], [11.217, 8.673, 12.165], [10.66, 4.611, 13.374], [3.402, 9.079, 7.408], [11.51, 11.856, 9.506], [1.007, 2.235, 13.215], [10.874, 11.371, 6.009], [5.812, 4.652, 2.042], [8.203, 0.001, 10.42], [1.855, 10.291, 0.376], [9.546, 11.473, 11.067], [10.272, 7.786, 0.85], [9.416, 1.294, 7.731], [13.342, 10.69, 10.716], [6.376, 10.098, 9.656], [1.933, 0.212, 12.048], [7.821, 13.018, 0.463]], "Sb": [[5.762, 2.671, 10.272], [8.982, 2.306, 2.35], [11.745, 5.153, 4.443], [9.114, 4.805, 7.027], [1.004, 0.483, 3.069], [1.439, 4.642, 2.249], [4.863, 0.081, 3.599]], "Se": [[4.596, 4.637, 9.042], [6.901, 3.28, 3.673], [2.912, 6.356, 0.923], [12.598, 6.951, 11.094], [7.209, 5.362, 12.059], [3.947, 3.015, 12.129], [1.045, 10.535, 2.654], [10.421, 1.332, 5.509], [8.551, 13.276, 2.845], [0.537, 2.378, 4.86], [6.924, 9.874, 7.268], [7.543, 2.731, 7.316], [5.291, 8.086, 10.404], [2.89, 5.234, 4.301], [3.041, 12.559, 5.214], [11.213, 10.001, 7.993], [11.028, 3.971, 8.647], [12.76, 1.432, 1.2], [7.791, 1.945, 0.069], [8.028, 12.785, 8.087], [12.25, 9.186, 0.78], [11.811, 6.845, 6.425], [11.251, 9.715, 4.282], [10.08, 12.418, 13.219], [4.377, 0.772, 9.088], [13.107, 12.308, 5.83], [7.792, 6.403, 8.579], [5.139, 11.247, 2.244], [3.95, 11.547, 0.252], [1.601, 9.179, 5.822], [8.466, 9.308, 1.504], [9.546, 6.366, 3.71], [8.38, 9.328, 10.765], [3.225, 1.486, 2.125], [4.465, 7.059, 6.586], [1.941, 8.027, 9.015], [3.372, 11.249, 10.361], [6.278, 12.728, 11.565], [13.211, 6.534, 2.861]]}}, "structure_relaxed_by_dft": {"cubic_cell_side_angstrom": 13.462, "positions_angstrom": {"As": [[6.303, 7.773, 0.907], [3.174, 8.739, 10.87], [2.723, 3.876, 9.862], [12.553, 1.438, 6.654], [13.234, 3.295, 11.411], [0.363, 12.026, 12.966], [2.264, 1.781, 8.491], [11.043, 2.303, 11.981], [0.858, 0.438, 10.001], [1.481, 11.611, 9.21], [6.759, 7.572, 6.407], [3.415, 7.145, 3.175], [9.417, 5.499, 11.382], [5.86, 6.789, 3.165], [12.836, 5.211, 12.945], [10.202, 8.216, 5.803], [7.529, 5.655, 0.77], [9.533, 3.305, 10.266], [2.919, 10.252, 4.18], [11.172, 8.599, 12.198], [10.505, 4.358, 13.329], [3.281, 9.059, 7.362], [11.642, 11.846, 9.794], [1.102, 2.262, 13.239], [11.08, 11.571, 6.419], [5.681, 4.591, 2.034], [8.292, 13.43, 10.363], [2.105, 10.436, 0.454], [9.518, 11.434, 11.056], [10.11, 7.716, 0.824], [9.354, 1.333, 7.749], [13.446, 10.633, 10.956], [6.412, 10.152, 9.473], [2.016, 0.22, 12.138], [7.758, 13.003, 0.592]], "Sb": [[5.761, 2.35, 10.002], [9.023, 2.362, 2.356], [11.55, 5.265, 4.301], [9.115, 4.752, 6.833], [0.815, 0.643, 3.328], [1.363, 4.684, 2.166], [4.767, 0.153, 3.939]], "Se": [[4.758, 4.411, 8.725], [6.953, 3.314, 3.665], [2.814, 6.401, 0.895], [12.618, 6.911, 11.269], [7.099, 5.093, 11.964], [3.857, 2.924, 11.752], [1.164, 10.887, 2.634], [10.37, 1.313, 5.551], [8.86, 13.295, 2.837], [0.412, 2.651, 5.054], [6.871, 9.832, 7.084], [7.481, 2.734, 7.262], [5.402, 8.083, 10.136], [2.972, 5.023, 4.212], [3.154, 12.315, 5.476], [11.58, 10.035, 8.253], [10.98, 4.129, 8.546], [12.827, 1.508, 1.305], [7.818, 1.906, 0.063], [8.032, 12.786, 8.022], [11.956, 9.226, 0.901], [11.988, 6.709, 6.457], [11.336, 10.002, 4.62], [9.927, 12.115, 13.291], [4.355, 0.664, 8.562], [13.269, 12.597, 6.253], [7.843, 6.484, 8.305], [5.241, 11.493, 2.362], [4.11, 11.854, 0.373], [1.454, 9.195, 5.807], [8.219, 9.233, 1.099], [9.551, 6.942, 3.864], [8.42, 9.347, 10.592], [3.107, 1.446, 2.399], [4.38, 7.093, 6.466], [1.837, 8.04, 8.992], [3.461, 11.128, 10.51], [6.343, 12.957, 11.506], [13.138, 6.572, 2.811]]}}, "run_times": ["a learned potential's quench at 0.5 K/ps in LAMMPS, 4 melts to a run, 4 runs (400 atoms): 5,209 to 5,247 s each on 4 vCPUs (AMD EPYC).", "a learned potential's quench of 6 small cells in LAMMPS (81 atoms): 225 s on 4 vCPUs (Intel Xeon).", "r²SCAN-D3 relaxation, 6 runs (80 to 81 atoms): 125 to 494 s each on 16 vCPUs (AMD EPYC, Intel Xeon).", "r²SCAN-D3 single point, 6 runs (80 to 81 atoms): 10 to 29 s each on 16 vCPUs (AMD EPYC, Intel Xeon).", "HSE06 single point, 6 runs (80 to 81 atoms): 29 to 64 s each on 16 vCPUs (AMD EPYC, Intel Xeon)."]}